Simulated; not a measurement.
{"material": "BiOBr on BiTeCl", "family": "stacked monolayers of unlike semiconductors", "design": {"first": "BiTeCl", "second": "BiOBr"}, "what": "The band offsets of one monolayer on another. The barrier for an electron is the second sheet's conduction edge less the first's, and for a hole the first's valence edge less the second's. Where a sheet's two faces are of different elements, the one named last faces the other sheet. A polar sheet's free structure may be given either way up. No sheet's stability was tested. Structures are Cartesian, in Å.", "method": "The programs are VASP 6.6.1 (our patched build r9) and our DFT code, both without spin polarisation. Each free sheet is relaxed in r²SCAN+rVV10 in VASP, within its structure type, after a rough relaxation in PBEsol. Its band edges against the vacuum are from HSE06 in VASP, plus a shift by spin–orbit coupling. Its r²SCAN edges, which are given for comparison, are also VASP's, without the coupling. For BiTeCl, the spin–orbit shift is the difference between HSE06's bands with and without the coupling, in our DFT code. That sheet's bands are then interpolated onto a finer k-mesh, with the help of r²SCAN's bands with the coupling, also from our DFT code. The rise in the vacuum level across BiTeCl is from HSE06 in VASP, plus what the coupling adds to it in our DFT code's HSE06. For BiOBr, the spin–orbit shift is the difference between HSE06's bands with and without the coupling, in our DFT code. That sheet's bands are then interpolated onto a finer k-mesh, with the help of r²SCAN's bands with the coupling, also from our DFT code. A slightly strained common cell gives the spacing, the binding and the dipole that joining makes, which is added to the offsets. The stack is relaxed in r²SCAN+rVV10 in VASP, with no dipole correction, and then in our DFT code, with a dipole correction, to forces of 0.03 eV/Å. Its binding and dipole are from single points in r²SCAN+rVV10 in our DFT code, with a dipole correction and without spin–orbit coupling. The common cell stands for a twisted or incommensurate stack, on which the spacing and binding depend. The sheets' mixing of states and screening of each other are left out, as are excitons, and an alloy is one ordered cell. The check against measurements used only VASP, with spin–orbit shifts from r²SCAN, so the steps in our DFT code are untested against measurement.", "check_against_measurements": {"summary": "No barrier for electrons was scored against a measurement in this family. Five between dichalcogenides of Mo, W or Pt were missed by 0.07 eV on average (Baranowski 2017, Li 2021, Catanzaro 2023, Zhao 2024, Zhang 2025). The one that was found for another sheet, from MoS₂ into BN, is converted from two measurements for holes that disagree (Xing 2020, Huberich 2026), and the calculation is 1.3 eV under their mean. The barrier for holes failed its check, mostly through doubtful measurements that it missed by up to 2.8 eV, as from WSe₂ into SnS₂ (Zribi 2019). It was 0.4 to 0.5 eV too small into BN from three dichalcogenides (Ulstrup 2019, Sushko 2020, Magorrian 2022), and 0.4 too large from MoSe₂ into PbI₂ (Xiao 2020). From WS₂ into GaS it is 0.97 eV, against 0.58 for stoichiometric GaS and 0.92 for a sulphur-poor film (Lu 2021). The least change below is a guess from those misses. No binding energy was checked.", "properties": {"barrier for electrons": {"bar": "unchecked", "least_change_taken_as_resolved": "0.6 eV"}}, "failed": {"barrier for holes": "an error in a change of 1.12 eV, against a bar of 0.35 and 1.07 for predicting no change, mostly through three doubtful measurements among nine"}}, "first": {"name": "BiTeCl", "formula": "BiTeCl", "structure_type": "octahedra, like CdI₂", "edges_against_the_facing_vacuum_eV": {"r2SCAN": {"valence": -7.133, "conduction": -4.96}, "HSE06": {"valence": -7.416, "conduction": -4.944}, "HSE06_with_spin_orbit_shift": {"valence": -7.183, "conduction": -5.846}}, "edges_in_this_cell's_zone": ["Γ", "Γ"], "gap_eV": 1.337, "least_direct_gap_eV": 1.337, "vacuum_rise_from_far_to_facing_side_eV": 1.3, "before_relaxing": {"symbols": ["Cl", "Bi", "Te"], "cell": [[3.7752, 0.0, 0.0], [-1.8876, 3.269419, 0.0], [0.0, 0.0, 17.550974]], "positions": [[0.0, 2.179613, 7.0], [0.0, 0.0, 8.489593], [1.8876, 1.089806, 10.550974]]}, "relaxed": {"symbols": ["Cl", "Bi", "Te"], "cell": [[4.247868, 0.0, 0.0], [-2.123934, 3.678762, 0.0], [0.0, 0.0, 17.38931]], "positions": [[-0.0, 2.452508, 7.0], [-0.0, 0.0, 8.623537], [2.123934, 1.226254, 10.38931]]}}, "second": {"name": "BiOBr", "formula": "BiOBr", "structure_type": "square, like PbFCl", "edges_against_the_facing_vacuum_eV": {"r2SCAN": {"valence": -7.564, "conduction": -4.671}, "HSE06": {"valence": -7.965, "conduction": -4.554}, "HSE06_with_spin_orbit_shift": {"valence": -7.894, "conduction": -4.886}}, "edges_in_this_cell's_zone": ["0.43 Å⁻¹ from Γ", "Γ"], "gap_eV": 3.008, "least_direct_gap_eV": 3.494, "vacuum_rise_from_far_to_facing_side_eV": 0.0, "before_relaxing": {"symbols": ["Br", "Bi", "O", "O", "Bi", "Br"], "cell": [[3.876, 0.0, 0.0], [0.0, 3.876, 0.0], [0.0, 0.0, 19.5568]], "positions": [[0.0, 1.938, 7.0], [1.938, 0.0, 8.57], [0.0, 0.0, 9.7784], [1.938, 1.938, 9.7784], [0.0, 1.938, 10.9868], [1.938, 0.0, 12.5568]]}, "relaxed": {"symbols": ["Br", "Bi", "O", "O", "Bi", "Br"], "cell": [[3.898325, 0.0, 0.0], [0.0, 3.898325, 0.0], [0.0, 0.0, 19.696938]], "positions": [[0.0, 1.949162, 7.0], [1.949162, 0.0, 8.593389], [0.0, 0.0, 9.848469], [1.949162, 1.949162, 9.848469], [0.0, 1.949162, 11.103549], [1.949162, 0.0, 12.696938]]}}, "alignment": "type I, with both carriers lowest in BiTeCl", "barriers_from_first_into_second_eV": {"electron": 0.955, "hole": 0.716}, "stack": {"principal_strains": [[0.0103, -0.0232], [0.025, -0.01]], "spacing_A": 3.221, "rigid_binding_meV_per_A2": 9.95, "rise_of_second_sheet_by_the_dipole_eV": -0.005, "before_relaxing": {"symbols": ["Cl", "Bi", "Te", "Cl", "Bi", "Te", "Cl", "Bi", "Te", "Cl", "Bi", "Te", "Cl", "Bi", "Te", "Cl", "Bi", "Te", "Cl", "Bi", "Te", "Cl", "Bi", "Te", "Cl", "Bi", "Te", "Cl", "Bi", "Te", "Cl", "Bi", "Te", "Cl", "Bi", "Te", "Br", "Bi", "O", "O", "Bi", "Br", "Br", "Bi", "O", "O", "Bi", "Br", "Br", "Bi", "O", "O", "Bi", "Br", "Br", "Bi", "O", "O", "Bi", "Br", "Br", "Bi", "O", "O", "Bi", "Br", "Br", "Bi", "O", "O", "Bi", "Br", "Br", "Bi", "O", "O", "Bi", "Br", "Br", "Bi", "O", "O", "Bi", "Br", "Br", "Bi", "O", "O", "Bi", "Br", "Br", "Bi", "O", "O", "Bi", "Br", "Br", "Bi", "O", "O", "Bi", "Br", "Br", "Bi", "O", "O", "Bi", "Br"], "cell": [[12.537321, 0.0, 0.0], [-4.583152, 14.760038, 0.0], [0.0, 0.0, 26.398248]], "positions": [[6.032967, 8.610022, 10.38931], [5.965626, 11.070029, 8.765773], [3.909743, 9.840025, 7.0], [8.223532, 4.920013, 10.38931], [8.156191, 7.380019, 8.765773], [6.100308, 6.150016, 7.0], [10.414097, 1.230003, 10.38931], [10.346756, 3.69001, 8.765773], [8.290873, 2.460006, 7.0], [1.85386, 8.610022, 10.38931], [1.786519, 11.070029, 8.765773], [-0.269364, 9.840025, 7.0], [4.044425, 4.920013, 10.38931], [3.977084, 7.380019, 8.765773], [1.921201, 6.150016, 7.0], [6.23499, 1.230003, 10.38931], [6.167649, 3.69001, 8.765773], [4.111766, 2.460006, 7.0], [3.842402, 12.300032, 10.38931], [8.358214, 0.0, 8.765773], [1.719179, 13.530035, 7.0], [-2.325247, 8.610022, 10.38931], [-2.392587, 11.070029, 8.765773], [8.08885, 9.840025, 7.0], [-0.134682, 4.920013, 10.38931], [-0.202023, 7.380019, 8.765773], [10.279415, 6.150016, 7.0], [2.055883, 1.230003, 10.38931], [1.988542, 3.69001, 8.765773], [-0.067341, 2.460006, 7.0], [-0.336704, 12.300032, 10.38931], [4.179107, 0.0, 8.765773], [-2.459928, 13.530035, 7.0], [8.021509, 12.300032, 10.38931], [0.0, 0.0, 8.765773], [5.898285, 13.530035, 7.0], [-1.228776, 11.85503, 19.398248], [-2.55447, 9.395024, 17.804859], [-3.127364, 11.240029, 16.549779], [-0.655882, 10.010026, 16.549779], [-1.228776, 11.85503, 15.294699], [-2.55447, 9.395024, 13.70131], [2.568402, 13.085033, 19.398248], [1.242707, 10.625028, 17.804859], [0.669813, 12.470032, 16.549779], [3.141296, 11.240029, 16.549779], [2.568402, 13.085033, 15.294699], [1.242707, 10.625028, 13.70131], [6.365579, 14.315036, 19.398248], [5.039885, 11.855031, 17.804859], [4.466991, 13.700035, 16.549779], [6.938473, 12.470032, 16.549779], [6.365579, 14.315036, 15.294699], [5.039885, 11.855031, 13.70131], [-0.082988, 8.165021, 19.398248], [-1.408682, 5.705015, 17.804859], [-1.981576, 7.550019, 16.549779], [0.489906, 6.320016, 16.549779], [-0.082988, 8.165021, 15.294699], [-1.408682, 5.705015, 13.70131], [3.71419, 9.395024, 19.398248], [2.388495, 6.935018, 17.804859], [1.815601, 8.780022, 16.549779], [4.287084, 7.550019, 16.549779], [3.71419, 9.395024, 15.294699], [2.388495, 6.935018, 13.70131], [7.511367, 10.625027, 19.398248], [6.185673, 8.165021, 17.804859], [5.612779, 10.010025, 16.549779], [8.084261, 8.780023, 16.549779], [7.511367, 10.625027, 15.294699], [6.185673, 8.165021, 13.70131], [1.0628, 4.475011, 19.398248], [-0.262894, 2.015005, 17.804859], [-0.835788, 3.86001, 16.549779], [1.635694, 2.630007, 16.549779], [1.0628, 4.475011, 15.294699], [-0.262894, 2.015005, 13.70131], [4.859978, 5.705014, 19.398248], [3.534283, 3.245008, 17.804859], [2.961389, 5.090013, 16.549779], [5.432872, 3.86001, 16.549779], [4.859978, 5.705014, 15.294699], [3.534283, 3.245008, 13.70131], [8.657155, 6.935017, 19.398248], [7.331461, 4.475012, 17.804859], [6.758567, 6.320016, 16.549779], [9.230049, 5.090013, 16.549779], [8.657155, 6.935017, 15.294699], [7.331461, 4.475012, 13.70131], [2.208588, 0.785001, 19.398248], [-3.700258, 13.085034, 17.804859], [0.31, 0.17, 16.549779], [-1.80167, 13.700035, 16.549779], [2.208588, 0.785001, 15.294699], [-3.700258, 13.085034, 13.70131], [6.005766, 2.015005, 19.398248], [0.096919, 14.315037, 17.804859], [4.107178, 1.400003, 16.549779], [6.57866, 0.17, 16.549779], [6.005766, 2.015005, 15.294699], [0.096919, 14.315037, 13.70131], [9.802943, 3.245008, 19.398248], [8.477249, 0.785002, 17.804859], [7.904355, 2.630006, 16.549779], [10.375837, 1.400004, 16.549779], [9.802943, 3.245008, 15.294699], [8.477249, 0.785002, 13.70131]]}, "relaxed": {"symbols": ["Cl", "Bi", "Te", "Cl", "Bi", "Te", "Cl", "Bi", "Te", "Cl", "Bi", "Te", "Cl", "Bi", "Te", "Cl", "Bi", "Te", "Cl", "Bi", "Te", "Cl", "Bi", "Te", "Cl", "Bi", "Te", "Cl", "Bi", "Te", "Cl", "Bi", "Te", "Cl", "Bi", "Te", "Br", "Bi", "O", "O", "Bi", "Br", "Br", "Bi", "O", "O", "Bi", "Br", "Br", "Bi", "O", "O", "Bi", "Br", "Br", "Bi", "O", "O", "Bi", "Br", "Br", "Bi", "O", "O", "Bi", "Br", "Br", "Bi", "O", "O", "Bi", "Br", "Br", "Bi", "O", "O", "Bi", "Br", "Br", "Bi", "O", "O", "Bi", "Br", "Br", "Bi", "O", "O", "Bi", "Br", "Br", "Bi", "O", "O", "Bi", "Br", "Br", "Bi", "O", "O", "Bi", "Br", "Br", "Bi", "O", "O", "Bi", "Br"], "cell": [[12.537321, 0.0, 0.0], [-4.583152, 14.760038, 0.0], [0.0, 0.0, 26.410011]], "positions": [[6.066103, 8.661985, 10.350549], [5.908925, 11.083973, 8.771784], [3.793054, 9.862908, 7.012931], [8.30318, 5.097238, 10.445778], [8.134717, 7.407193, 8.700675], [6.025815, 6.094777, 7.019233], [10.410249, 1.332381, 10.560097], [10.340769, 3.733479, 8.878651], [8.243046, 2.460399, 7.160292], [1.854236, 8.61045, 10.44875], [1.735169, 11.065135, 8.870028], [-0.335236, 9.855719, 7.050044], [4.094557, 5.078834, 10.537254], [3.951199, 7.403464, 8.783968], [1.89124, 6.06399, 7.069776], [6.247402, 1.361335, 10.620374], [6.160367, 3.742494, 8.931763], [4.089713, 2.411095, 7.233854], [3.806415, 12.304819, 10.481361], [8.320369, 0.036603, 8.961689], [1.635238, 13.579845, 7.197536], [-2.329987, 8.551784, 10.39026], [-2.444671, 11.054435, 8.848074], [8.025571, 9.903714, 6.976611], [-0.09165, 4.998187, 10.512782], [-0.221639, 7.382181, 8.787272], [10.266822, 6.106431, 6.998639], [2.034219, 1.271747, 10.64721], [1.98629, 3.714544, 8.97274], [-0.054598, 2.432365, 7.190404], [-0.396195, 12.217958, 10.559072], [4.150791, 0.008185, 9.049898], [-2.489399, 13.581014, 7.208796], [7.947574, 12.220052, 10.475918], [-0.038288, 0.013908, 8.981756], [5.834857, 13.626655, 7.136941], [-1.20798, 11.847288, 19.352212], [-2.538927, 9.387155, 17.780959], [-3.107581, 11.234861, 16.524587], [-0.638369, 9.999253, 16.552241], [-1.215308, 11.845966, 15.290857], [-2.55079, 9.412412, 13.750996], [2.585144, 13.073503, 19.348241], [1.256209, 10.616489, 17.773889], [0.689139, 12.460111, 16.510233], [3.156637, 11.227688, 16.547927], [2.580067, 13.073546, 15.28664], [1.268285, 10.614592, 13.698315], [6.377765, 14.308763, 19.347628], [5.053049, 11.846556, 17.775809], [4.482696, 13.68776, 16.509166], [6.955299, 12.464418, 16.556562], [6.379793, 14.303648, 15.292505], [5.096621, 11.827777, 13.731923], [-0.067874, 8.154248, 19.351305], [-1.395702, 5.692053, 17.775285], [-1.968324, 7.541836, 16.520246], [0.500212, 6.311428, 16.547771], [-0.068937, 8.155241, 15.29567], [-1.435954, 5.713979, 13.724162], [3.723856, 9.384561, 19.352219], [2.399883, 6.921551, 17.775389], [1.828348, 8.768776, 16.512396], [4.295944, 7.538351, 16.557249], [3.726329, 9.38253, 15.29762], [2.401195, 6.911739, 13.708309], [7.525578, 10.61826, 19.354037], [6.196178, 8.15184, 17.782707], [5.626108, 9.997388, 16.524113], [8.098013, 8.769429, 16.567371], [7.524859, 10.613962, 15.306401], [6.205529, 8.134837, 13.762224], [1.069981, 4.464612, 19.349324], [-0.247768, 2.00485, 17.76967], [-0.827155, 3.850628, 16.508976], [1.646593, 2.624521, 16.544932], [1.077744, 4.464101, 15.286715], [-0.246419, 2.020823, 13.708328], [4.866324, 5.689338, 19.353538], [3.545189, 3.230695, 17.771313], [2.967486, 5.076551, 16.514848], [5.440674, 3.843727, 16.552374], [4.870962, 5.692349, 15.295087], [3.541072, 3.225242, 13.710867], [8.671494, 6.920397, 19.353481], [7.33903, 4.458091, 17.776231], [6.766204, 6.304068, 16.526827], [9.239343, 5.075376, 16.554975], [8.66959, 6.924548, 15.30682], [7.309059, 4.44442, 13.739584], [2.221368, 0.777645, 19.349882], [-3.682345, 13.080042, 17.775311], [0.324769, 0.163525, 16.513154], [-1.783918, 13.691943, 16.549855], [2.223145, 0.774864, 15.281255], [-3.659293, 13.099054, 13.738982], [6.019261, 1.998317, 19.349371], [0.109832, 14.305645, 17.769954], [4.119873, 1.387945, 16.512901], [6.592555, 0.152617, 16.543295], [6.015955, 2.003515, 15.283549], [0.108754, 14.307383, 13.698433], [9.815347, 3.230862, 19.346973], [8.48757, 0.772758, 17.76952], [7.914563, 2.614679, 16.511761], [10.388224, 1.390264, 16.544882], [9.81596, 3.234225, 15.29309], [8.486122, 0.757291, 13.706643]]}}, "run_times": ["HSE06 bands of a free sheet in our DFT code, on 12×12 k-points, 2 runs (3 to 6 atoms): 20 to 75 s each on 16 vCPUs (Intel Xeon).", "HSE06 bands of a free sheet with spin–orbit coupling in our DFT code, on 12×12 k-points, 2 runs (3 to 6 atoms): 348 to 944 s each on 16 vCPUs (Intel Xeon).", "r²SCAN bands of a free sheet with spin–orbit coupling in our DFT code, on 24×24 k-points, 2 runs (3 to 6 atoms): 64 to 67 s each on 16 vCPUs (AMD EPYC, Intel Xeon).", "relaxation in r²SCAN+rVV10, in our DFT code (108 atoms): 301 s on 16 vCPUs (Intel Xeon).", "single point in r²SCAN+rVV10, in our DFT code, 3 runs (36 to 108 atoms): 53 to 127 s each on 16 vCPUs (Intel Xeon)."]}